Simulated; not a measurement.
{"formula": "Li2ZrF6", "space_group": "C2/c", "property": "electronic permittivity and Born charges", "method": {"name": "HSE06 perturbation theory, with the ions held, on the structure from r²SCAN", "program": "dft", "known_error": "In our tests of HSE06 on 19 crystals without moments, the electronic permittivity was typically 2% from the measured one, and at worst 35% too low."}, "notes": ["The indices and the reflectance, at normal incidence, hold well below the gap and above the vibrations, and the polarisability is by Clausius and Mossotti's relation. A single permittivity is a mean over directions, and the single index and the reflectance follow from the mean electronic permittivity. The principal indices are listed lowest first, and the birefringence is their spread.", "Tensors have x along a and y in the plane of a and b, and a Born tensor is that of the atom at its site's listed position, with a row for each direction of the field. An element's sites are numbered in the structure's order.", "The structure's stability wasn't tested in HSE06.", "The remaining notes are on the crystal's structure and ground state.", "The gap of a halide in r²SCAN is typically 25 to 35% too narrow, by our tests."], "values": {"electronic_permittivity": 2.33, "refractive_index": 1.53, "principal_refractive_indices": [1.504, 1.528, 1.548], "birefringence": 0.044, "reflectance_below_the_gap": 0.043, "electronic_polarisability_Å3_per_formula_unit": 6.71, "electronic_permittivity_tensor": [[2.32, 0, -0.07], [0, 2.33, 0], [-0.07, 0, 2.34]], "born_charges_e": [{"site": "Li", "mean": 1.17, "tensor": [[1.23, -0.02, 0.02], [-0.01, 1.14, -0.08], [0.01, 0, 1.13]]}, {"site": "Zr", "mean": 4.66, "tensor": [[4.53, 0, -0.39], [0, 4.67, 0], [-0.39, 0, 4.78]]}, {"site": "F1", "mean": -1.21, "tensor": [[-0.99, 0.17, -0.01], [0.16, -1.24, -0.5], [-0.01, -0.48, -1.4]]}, {"site": "F2", "mean": -1.15, "tensor": [[-0.93, 0.33, -0.24], [0.35, -1.35, 0.44], [-0.26, 0.48, -1.16]]}, {"site": "F3", "mean": -1.14, "tensor": [[-1.58, 0.29, 0.42], [0.29, -0.88, -0.12], [0.46, -0.15, -0.96]]}]}, "structure": {"cell": {"a": 10.033, "b": 7.813, "c": 5.101, "beta": 113.93}, "sites": [["Li", "8f", 0.2145, 0.0815, 0.4064], ["Zr", "4e", 0, 0.6823, 0.25], ["F", "8f", 0.1222, 0.4507, 0.1482], ["F", "8f", 0.1276, 0.124, 0.0024], ["F", "8f", 0.1267, 0.2413, 0.5503]], "relaxed_in": "r²SCAN", "starting_structure": "a calculated one from the Materials Project"}, "ground_state": {"method": "r²SCAN", "program": "dft", "energy_above_hull_meV_per_atom": 37, "magnetic_order": "none"}, "notes_on_the_results": {"notes": ["The remaining notes are on the crystal's structure and ground state.", "The crystal lies 37 meV per atom above another structure of this formula, a measured one (COD 8100295) in space group P2_1/c."]}, "run_times": {"this_property": ["HSE06 single point (18 atoms, 18 k-points): 11 s on 16 vCPUs (Intel Xeon).", "HSE06 DFPT permittivity and Born charges with their ground state (18 atoms, 18 k-points, further k-points of its own for the field's response): 78 s on 16 vCPUs (Intel Xeon).", "Together these used 24 vCPU-minutes."]}}